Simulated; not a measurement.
{"material": "amorphous Ge₃₄Si₃₁Se₃₅", "nominal_atomic_percent": {"Ge": 34.0, "Se": 35.0, "Si": 31.0}, "how_its_cells_were_made": "A learned potential (a NEP) cooled 6 melts of about 100 atoms (starting temperature 1200 K) at 0.7 K/ps, under 0.3 GPa, and another, PET-MAD, annealed them. VASP, in r²SCAN+rVV10 without spin, then relaxed each glass's atoms and volume at 0 K. The melts were cooled under a load, which was chosen to bring six trial glasses near their measured densities. So fast a quench leaves more disorder than a real glass has, and the composition may really crystallise or unmix.", "cell": "Number 6 of 6. One cell's values scatter about the glass's.", "atoms_in_the_cell": {"Ge": 34, "Se": 35, "Si": 31}, "structure": {"method": "A learned potential's quench, last relaxed in r²SCAN+rVV10 by our DFT code.", "cubic_cell_side_angstrom": 13.416, "positions_angstrom": {"Ge": [[11.78, 5.41, 0.58], [4.86, 9.17, 6.85], [1.72, 7.56, 13.23], [12.98, 12.6, 11.24], [9.05, 2.89, 1.81], [5.93, 6.93, 9.39], [9.21, 1.36, 5.46], [2.25, 10.54, 9.25], [5.26, 6.73, 11.74], [10.86, 3.1, 0.08], [3.59, 9.13, 0.43], [5.65, 2.73, 13.22], [6.48, 5.0, 12.97], [5.72, 10.54, 11.07], [7.97, 5.54, 9.17], [13.32, 8.36, 11.75], [12.6, 10.5, 12.61], [8.45, 5.13, 11.53], [6.7, 6.33, 1.64], [9.44, 2.05, 9.74], [4.06, 5.89, 8.15], [10.25, 8.88, 9.87], [10.6, 1.85, 3.46], [8.38, 4.95, 2.98], [0.44, 12.13, 8.97], [4.39, 6.8, 5.83], [5.41, 1.11, 11.37], [11.87, 10.61, 8.48], [2.15, 8.68, 4.13], [5.85, 8.82, 12.9], [12.14, 10.13, 1.58], [9.81, 5.66, 5.02], [13.4, 8.46, 2.89], [8.42, 9.86, 8.38]], "Se": [[12.53, 3.31, 3.48], [10.2, 6.41, 2.0], [1.1, 2.99, 10.45], [3.26, 0.32, 10.79], [3.53, 13.08, 6.88], [1.93, 6.93, 5.64], [9.35, 7.38, 12.08], [11.43, 1.12, 8.63], [6.5, 10.33, 5.33], [0.0, 0.85, 5.81], [5.68, 1.61, 3.32], [5.21, 2.92, 6.16], [2.06, 0.53, 2.75], [11.88, 8.09, 4.79], [11.53, 11.55, 6.13], [13.09, 8.56, 7.82], [6.58, 13.27, 7.82], [2.44, 11.13, 13.12], [10.2, 6.53, 8.56], [4.29, 6.25, 2.35], [7.8, 6.95, 5.93], [1.74, 10.78, 5.15], [5.7, 3.09, 9.91], [10.11, 10.69, 12.33], [5.49, 11.68, 1.86], [3.45, 3.15, 0.59], [10.15, 3.66, 6.63], [2.52, 3.65, 4.2], [2.86, 5.9, 11.77], [8.16, 12.79, 4.22], [8.13, 8.75, 2.24], [0.54, 6.26, 1.67], [0.57, 4.08, 7.16], [12.82, 11.98, 2.94], [0.44, 0.68, 12.88]], "Si": [[3.12, 10.8, 6.99], [11.58, 5.34, 10.09], [7.17, 1.88, 6.83], [8.46, 9.12, 6.08], [10.37, 9.84, 4.82], [0.94, 2.01, 4.08], [7.28, 12.75, 0.77], [10.2, 13.29, 7.1], [3.57, 2.25, 2.67], [9.91, 10.23, 2.56], [6.99, 1.61, 1.43], [11.2, 13.4, 2.17], [1.96, 2.62, 8.34], [8.79, 13.32, 10.53], [6.91, 12.61, 11.77], [4.22, 3.46, 8.19], [3.51, 11.45, 11.07], [11.61, 6.72, 11.96], [1.49, 0.43, 7.54], [0.37, 4.86, 9.3], [9.13, 12.35, 2.2], [8.38, 3.41, 8.07], [2.12, 6.43, 9.55], [6.17, 9.78, 2.99], [1.06, 8.53, 9.62], [10.31, 3.68, 11.24], [4.13, 8.51, 2.69], [6.15, 9.33, 8.94], [8.58, 12.27, 8.43], [11.67, 0.85, 0.08], [10.67, 12.87, 11.78]]}}, "density": {"method": "The volume that VASP's r²SCAN+rVV10 gave after the learned potential's quench.", "known_error": "It was about 4% under the measured density in 32 chalcogenide glasses and films.", "g_per_cm3": 4.2}, "thermal_conductivity": {"method": "Calculated by the harmonic theory of Allen and Feldman, in r²SCAN+rVV10 without spin, by our plane-wave PAW DFT code. That relaxed the cell's atoms again at its volume, to 0.003 eV/Å, and found its force constants by perturbation theory, at 300 eV and Γ. They were interpolated to 4×4×4 wavevectors. The long-ranged forces of the Born charges are left out in this cell, where the filled and empty levels at that k-point, which may be a defect's, lie within 0.5 eV, and the levels there are smeared by 0.05 eV. A mode's diffusivity sums its couplings to the others by the heat flux, and we gave that sum's delta function a Gaussian's standard deviation of 0.59 meV, which is four spacings of the lower half of the modes. The modes have Bose–Einstein statistics, and the structure is frozen at every temperature. Anharmonicity, the long free paths of sound waves, any electrons' heat and a film's interfaces are left out.", "known_error": "It usually reads low, and it failed its check on changes. For about 35 chalcogenide glasses and films at room temperature, it gave a median of about 0.75 of the measured value, and 0.6 to 1.15 for eight in ten. Most bulk selenides read about 0.7, as did Ge₂Sb₂Te₅, the best-measured film, while one laboratory's films and two Te-rich glasses mostly read high. It followed the changes among bulk Ge–Ga–Se glasses, but among like tellurides it did worse than assuming none. Other temperatures are unchecked, and many such glasses soften or crystallise below 600 K.", "at_300_k_w_per_m_k": 0.267, "along_x_y_and_z_at_300_k_w_per_m_k": [0.262, 0.264, 0.273], "by_temperature_w_per_m_k": {"100 K": 0.224, "150 K": 0.248, "200 K": 0.258, "250 K": 0.264, "300 K": 0.267, "400 K": 0.27, "500 K": 0.272, "600 K": 0.273}}, "run_times": ["r²SCAN+rVV10 relaxation, perturbation theory and Allen–Feldman sums in our DFT code (100 atoms): 617 s on 16 vCPUs (AMD EPYC)."]}